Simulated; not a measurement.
{"step": "MoBr4* + Si* → MoBr3* + SiBr*", "covered_by": "Si*, 12 in the cell, or 8.9 a nm²", "face": "Mo₃Si(110)", "about": "Part of a network of reactions for the thermal atomic layer deposition of Mo3Si on itself. The slab was cut from the crystal at rev-vdW-DF2's lattice (a = 4.891 Å), and is 6.7 Å thick, with its lowest 44% of atoms held and Si outermost. In rev-vdW-DF2 it had the lowest surface energy of 15 endings of 5 low-index faces that aren't polar, each in its smallest cell, at chemical potentials midway between those of the film's equilibria with its two neighbouring solids. In rev-vdW-DF2's tests of this slab with Cl, CO and an adatom, a finer k-mesh than the energies' moved an energy of adsorption by up to 0.008 eV (0.5%), a wider cell (where the site was the same) by 0.005 eV (0.3%), and more held layers by 0.05 eV (3.1%), where the percentages are of those energies' mean size.", "method": "Plane-wave PAW DFT in our DFT code. rev-vdW-DF2 made the structures and vibrations, from starts that learned potentials proposed, and r²SCAN+rVV10, optB88-vdW and RPBE are single points on those structures. optB88-vdW is close kin to rev-vdW-DF2, so their agreement shows little. RPBE has no dispersion, so it binds large fragments too weakly, to the slab and to each other. A star marks what is adsorbed. Energies are electronic, with no zero-point energy unless they say so. PET-MAD ran with D3 dispersion. The slab is Mo48Si24, with its lowest 32 atoms held, in a cell of 1.35 nm² by 25 Å, with a dipole correction. Its k-mesh is 2×2 shifted for structures and 3×3 shifted for energies, which are extrapolated from a Gaussian smearing of 0.2 eV. Each energy had a search for lower electronic states. rev-vdW-DF2's also tested for a magnet, and the other methods have spin only where it found one. In a bond or a structure the slab's atoms are marked (s) and the layer's (l), and z is from the slab's highest atom under the layer alone. Atoms count as bonded within 1.22 times the sum of their covalent radii plus 0.1 Å, and hollows of different stacking aren't told apart. Wavenumbers are with the slab held still, so by the reduced mass the stretch of a bond to one of its atoms is too low, by up to about half where that atom is much the lighter. The layer is held still too, so the stretch of a heavy atom's bond to one of its light atoms can be several times too low. The layer serves as the surface. Its atoms stay near their places in the lowest arrangement found in which all touch the slab, and none of the slab's moves by over about 1.8 Å. Each energy is taken against that layer alone. Whatever the equation names is added to the whole layer. Whether such a layer would form, or last at a process's temperature, isn't tested here. Each reactant and product is at its lowest found, in a cell of its own with the whole layer.", "the_layer_alone_in_rev-vdW-DF2": {"copies_by_their_bonds": {"Si to 3 Mo and 2 Si": 6, "Si to 2 Mo and 2 Si": 4, "Si to 3 Mo and 1 Si": 2}, "contacts_of_bonding_length_between_copies": {"Si–Si": 9}}, "search": "The learned potential PET-MAD began 18 scans and 40 guesses with the bonds half made, and refined the lowest. DFT tried 2 of its lowest paths, and a lower one may exist. Moves between sites are taken to be faster than the step.", "known_errors": ["Against 15 barriers of small molecules on Ru, Rh, Ir and NiAl, derived from measurements (three are those of functionals that match molecular beams, one of them RPBE), the mean absolute error was 0.41 eV (46% of the mean size) in rev-vdW-DF2, 0.50 (55%) in r²SCAN+rVV10, 0.35 (39%) in optB88-vdW and 0.16 (18%) in RPBE. On average rev-vdW-DF2 put the 7 from the gas 0.56 eV (77%) too low, the 5 splittings on the surface 0.29 eV (31%) too low and the 3 recombinations 0.28 eV (22%) too high. In rev-vdW-DF2, 29 differences between them of over 0.2 eV (0.87 on average) were 58% off, and 86% had the right sign. So rev-vdW-DF2 missed our pass mark (0.2 eV and 25%, with differences under 50% off and 85% right in sign). RPBE met it. Trends between faces are barely tested. No measured case had a halogen, a precursor or a large ligand, or was on Mo or a silicide.", "In all 26 whole reactions that were checked against tabulated enthalpies (of metal halides, carbonyls and RuO₄), all four methods put the way from the gaseous precursor to the film too far uphill, by a mean 1.6 to 1.9 eV a molecule (47% to 57% of the mean size). Their spread doesn't show this error, and how it's shared among the steps is unknown.", "That check is of clean faces. Among spectators only two values were checked, water's binding among O on Ru and CO's barrier to burning among O on Rh (with 0.44 of a layer, against the measured 0.5), and the mean absolute error was 0.18 eV (20% of the mean size) in rev-vdW-DF2, 0.33 (37%) in r²SCAN+rVV10, 0.18 (21%) in optB88-vdW and 0.27 (30%) in RPBE. These are too few for a pass.", "A lower arrangement may exist. A fragment that is no step's reactant has seldom had such a start.", "Of 161 random states and tops on covered faces, a search twice as long from another seed found one lower by over 0.1 eV for 29 (18%), by 1.12 eV at most, and only a higher one for 25. It found one for 1 of the 2 that had none.", "In 14 random cases with no spin in the narrower cells, VASP's r²SCAN+rVV10 gave the saddles' heights over their two ends within 0.008 eV of this program's on average (1.0% of their mean size), and 0.04 eV at worst."], "outcome": "On the lowest proposed path DFT couldn't converge this step's saddle, so the barrier is only an estimate, which may be too high or too low. The top is no stationary point: DFT relaxed it with its reacting coordinates held where PET-MAD's path was highest, and with springs on any other bond within the adsorbate that was about to part. ", "top_above_the_reactants_eV": {"clean": {"rev-vdW-DF2": 0.48, "r²SCAN+rVV10": 0.53, "optB88-vdW": 0.45, "RPBE": 0.42}}, "in_rev-vdW-DF2": {"apart": {"MoBr4*": "Mo to 2 Mo and 4 Si; Br to 1 Si (×4)", "Si*": "Si to 1 Mo and 3 Si"}, "at_the_top": {"bonds_to_the_slab_Å": {"Mo1–Si(l)": [2.43, 2.45], "Mo1–Si(s)": [2.54], "Br2–Si(l)": [2.64], "Br5–Mo(s)": [2.9], "Si6–Si(s)": [2.44], "Si6–Si(l)": [2.45, 2.5, 2.66]}, "own_bonds_Å": {"Mo1–Br2": 2.71, "Mo1–Br4": 2.53, "Mo1–Br5": 2.64, "Br3–Si6": 2.41}, "bader_charge_e": -0.72, "bader_charges_e": {"Mo1": 0.77, "Br2": -0.47, "Br3": -0.54, "Br4": -0.44, "Br5": -0.46, "Si6": 0.42}, "work_function_eV": {"the_layer_alone": 4.97, "with_it": 5.33}, "moment_of_the_cell_μB": 1.04, "wavenumbers_cm-1": "35i 42 45 50 62 70 76 92 95 98 107 141 150 204 218 232 247 278"}}, "notes": ["The equation's Si* is a further atom on the whole layer, which is often bound more weakly than the layer's own, and its coverage isn't the layer's. Handing the same piece to the layer's own atoms is another step, the plain splitting."], "doubts": ["Some of these results are doubtful; see the notes after them."], "notes_on_the_results": {"doubts": ["In rev-vdW-DF2 1 of 5 starts of MoBr4* didn't stay as they were. The lowest of those became MoBr3* + Br*, 0.21 eV above the given state, which may be short-lived.", "On PET-MAD 58 of 112 starts of MoBr4* on the clean face broke up, so it may split as it lands. Its state is only the lowest that stayed whole."]}, "run_times": ["a search for a fragment's layers with the learned potential PET-MAD (104 atoms): 2,033 s on 16 vCPUs (AMD EPYC).", "anneals by molecular dynamics, and relaxations with a learned potential, and not DFT (84 atoms): 94 s on one shared H100.", "relaxations with a learned potential, and not DFT (84 atoms): 1 s on one shared H100.", "rev-vdW-DF2 relaxation of a slab in our DFT code, 5 runs (84 atoms): 54 to 101 s each on 16 vCPUs (AMD EPYC).", "rev-vdW-DF2 single point on a slab in our DFT code, with a search for lower electronic states, 4 runs (84 to 90 atoms): 22 to 727 s each on 16 vCPUs (AMD EPYC, Intel Xeon).", "a search for a fragment's poses with the learned potential PET-MAD (89 atoms): 807 s on 16 vCPUs (AMD EPYC).", "a search for a step's saddles with the learned potential PET-MAD (90 atoms): 1,554 s on 16 vCPUs (Intel Xeon).", "rev-vdW-DF2 search for a saddle and its ends in our DFT code, with the learned potential PET-MAD choosing the steps (90 atoms): 7,798 s on 16 vCPUs (Intel Xeon).", "r²SCAN+rVV10 single point on a slab in our DFT code, with a search for lower electronic states, 2 runs (84 to 90 atoms): 233 to 488 s each on 16 vCPUs (Intel Xeon).", "optB88-vdW single point on a slab in our DFT code, with a search for lower electronic states, 2 runs (84 to 90 atoms): 70 to 448 s each on 16 vCPUs (Intel Xeon).", "RPBE single point on a slab in our DFT code, with a search for lower electronic states, 2 runs (84 to 90 atoms): 61 to 328 s each on 16 vCPUs (Intel Xeon).", "rev-vdW-DF2 force constants of an adsorbate by finite differences in our DFT code (90 atoms): 1,220 s on 16 vCPUs (Intel Xeon)."]}